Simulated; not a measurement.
{"formula": "HfPoSe4", "space_group": "P2/m", "property": "orbital make-up of the electronic states", "method": {"name": "r²SCAN+rVV10, with Löwdin's projections of the states", "program": "our DFT code", "known_error": "In our tests on 61 crystals, our DFT code and VASP agreed within 0.05 eV on a centre and 1 point on a share nine times in ten, but another choice of orbitals often changes a share by 10 to 60% of itself, and typically moves a centre by 0.1 eV, or by 0.3 for an early metal's d and 0.7 for a metal's p."}, "notes": ["Our DFT code projects the states on free atoms' orbitals, made orthogonal by Löwdin's method, and our own script averages over energy, so counts and shares are approximate.", "A shell's centre is the mean energy of the middle 80% of its filled states, over all its element's atoms, and its marks are the means around their 10% and 90% points. Its count includes its share of the bonds, so a formally empty shell has one too.", "Energies are from the valence-band top, and states are counted down to −17 eV. A shell may have gaps between its marks, so its centre is a mean and needn't be a level. Weight in a distant band can pull a mark far out, and the centre too.", "The shares of the highest filled and the lowest empty state are means over any states that are degenerate with them. Those within 0.3 eV can differ, since a flatter band nearby can outweigh that state.", "The rest of the states lies in shells that aren't named, such as most elements' outer s, or in no orbital, as between the atoms. Most metals' empty p shells aren't projected on, so their neighbours' counts and shares take in part of that weight.", "These states are calculated without spin–orbit coupling, which would split Hf 5d, Po 6p and Se 4p.", "The remaining notes are on the crystal's structure and ground state.", "Nearly all the compounds of Po from which the hull is built are copies of like elements' compounds, so a missing competing phase is likelier than usual.", "Without spin–orbit coupling, the gap in r²SCAN+rVV10 of a compound of Pb, Bi or Po can be far wider than the real one, as it is in PbTe and Bi₂Te₃.", "With spin–orbit coupling a gap in r²SCAN+rVV10 is usually too narrow, so it needn't be nearer the real one than the gap without."], "structure": {"cell": {"a": 6.201, "b": 3.884, "c": 6.878, "beta": 90.76}, "sites": [["Hf", "1a", 0, 0, 0], ["Po", "1f", 0, 0.5, 0.5], ["Se", "2m", 0.2621, 0, 0.3141], ["Se", "2n", 0.2506, 0.5, 0.8501]], "relaxed_in": "r²SCAN+rVV10", "starting_structure": "a guess, made by putting other elements into another crystal's structure, with its cell estimated from like compounds, by learned potentials and a fit to DFT's volumes"}, "values": {"filled_shells": {"Hf 5d": {"electrons_per_atom": 2.6, "centre_eV": null, "lower_mark_eV": null, "upper_mark_eV": -1.2}, "Po 6p": {"electrons_per_atom": 3.0, "centre_eV": null, "lower_mark_eV": null, "upper_mark_eV": -2.6}, "Se 4p": {"electrons_per_atom": 4.5, "centre_eV": -2.29, "lower_mark_eV": -4.6, "upper_mark_eV": -0.7}}, "shares_within_0.3_eV_of_the_valence_band_top_percent": {"Se 4p": 91, "Hf 5d": 2, "Po 6p": 1, "the rest": 6}, "shares_within_0.3_eV_of_the_conduction_band_bottom_percent": {"Hf 5d": 57, "Po 6p": 19, "Se 4p": 15, "the rest": 8}, "shares_of_the_highest_filled_state_percent": {"Se 4p": 91, "the rest": 9}, "shares_of_the_lowest_empty_state_percent": {"Hf 5d": 35, "Po 6p": 33, "Se 4p": 21, "the rest": 11}}, "ground_state": {"method": "r²SCAN+rVV10", "program": "our DFT code", "energy_above_hull_meV_per_atom": 0, "magnetic_order": "none"}, "notes_on_the_results": {"notes": ["Part of Hf 5d lies far down, among the s bands, which pull its lower mark down to −10.8 eV, and can pull its centre too, which comes out at −3.28 eV, so neither is given as a value.", "Part of Po 6p lies far down, among the s bands, which pull its lower mark down to −10.7 eV, and can pull its centre too, which comes out at −4.75 eV, so neither is given as a value."]}, "run_times": {"this_property": ["Our DFT code, r²SCAN+rVV10 single point with density of states (6 atoms, 112 k-points, 1,008-point k-mesh for the density of states): 17 s on 16 vCPUs (Intel Xeon)."]}}